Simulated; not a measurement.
{"material": "amorphous Al₆₀La₃₃Mg₇ oxynitride with 21% N", "family": "amorphous high-κ oxides", "design": {"base": "Al", "second": "La", "second_percent": 33, "third": "Mg", "third_percent": 7, "fourth": null, "fourth_percent": 0, "nitrogen": 21}, "nominal_atomic_percent": {"Al": 25.8, "La": 14.19, "Mg": 3.01, "N": 11.97, "O": 45.03}, "method": "One cell of this glass, which learned potentials quenched from the melt and DFT then relaxed. One cell's values scatter about the glass's. Springs kept the hot anions from pairing. So fast a quench leaves more disorder than a real glass has, and the composition may really crystallise or unmix. VASP then calculated the cells in r²SCAN+rVV10 at one k-point, without spin. A cell counts as relaxed if no force is over 0.15 eV/Å. A learned potential proposes how the ions follow a strain or a field, and directions in which it slides are pinned. That can leave one cell's modulus a fifth too high. The moduli are Voigt's averages, an upper bound. Neighbours are counted within 1.32 times the cation's usual distance to its three nearest anions, and their means are over the cations. The mean bond length averages each kind of bond's median. The formation energy is from the elements' crystals and molecules, whose runs had their own cutoff and k-meshes, with no correction. The electrons' responses are plain r²SCAN's. The spectrum is of independent electrons on a finer mesh, with the empty bands raised by HSE06's shift. Tauc's line is fitted where α is 30,000 to 200,000 per cm, and no gap is given where it ends well below the cells' lowest transitions. The index is at 633 nm, from ε∞ in a finite field, with that spectrum's dispersion.", "check_against_measurements": {"summary": "Against measurements on dense films and bulk glasses of oxides and oxynitrides, this method's mean error, and its root-mean-square error in a change, were: density 1% low and 5% (45 cases); Young's modulus 18% low and 21% (29 cases); index 1% high and 3% (34 cases); dielectric constant κ 3% low and 37% (76 cases); Tauc gap 13% low and 23% (31 cases, and 1 with no value). Over amorphous materials of all sorts, they were 1% high and 2% for 50 bond lengths, and 1% high and 13% for 53 coordination numbers. No formation energy or thermal conductivity was compared.", "properties": {"density": {"bar": "met", "least_change_taken_as_resolved": "12%"}, "Young's modulus": {"bar": "missed, with an error in a change of 21% (23% among films), against a bar of 11% and 64% for predicting no change", "least_change_taken_as_resolved": "26%"}, "refractive index": {"bar": "missed, with an error in a change of 4.1% among films, against a bar of 3.5% and 19% for predicting no change", "least_change_taken_as_resolved": "7%"}, "dielectric constant κ": {"bar": "missed, with an error in a change of 37% (45% among films), against a bar of 15% and 90% for predicting no change", "least_change_taken_as_resolved": "57%"}, "Tauc gap": {"bar": "missed, with an error in a change of 23%, against a bar of 9% and 39% for predicting no change", "least_change_taken_as_resolved": "26%"}, "mean bond length": {"bar": "missed, with an error in a change of 2.7% among films, against a bar of 2% and 22% for predicting no change", "least_change_taken_as_resolved": "4%"}, "mean coordination number": {"bar": "missed, with an error in a change of 13% (15% among films), against a bar of 10% and 69% for predicting no change", "least_change_taken_as_resolved": "17%"}}}, "atoms_in_the_cell": {"Al": 26, "La": 14, "Mg": 3, "N": 12, "O": 45}, "density_g_per_cm3": 4.514, "youngs_modulus_gpa": 122.128, "mean_coordination": 5.07, "mean_bond_length_angstrom": 2.125, "formation_energy_ev_per_atom": -2.93, "static_dielectric_constant": 14.653, "refractive_index": 1.945, "tauc_gap_ev": 4.458, "bulk_modulus_gpa": 98.87, "shear_modulus_gpa": 47.185, "electronic_dielectric_constant": 3.673, "hse06_gap_between_levels_at_gamma_ev": 4.1, "failures": [], "structure_from_the_learned_potential": {"cubic_cell_side_angstrom": 10.994, "positions_angstrom": {"Al": [[5.399, 0.204, 3.742], [4.735, 9.287, 1.418], [7.014, 1.208, 1.799], [5.066, 2.675, 3.059], [4.596, 9.734, 6.738], [3.618, 5.498, 10.214], [4.621, 4.135, 7.364], [8.461, 0.157, 9.204], [10.414, 6.599, 0.805], [0.504, 6.704, 8.97], [9.767, 10.183, 6.644], [8.47, 5.704, 9.402], [0.973, 1.339, 7.122], [6.07, 8.069, 4.984], [3.871, 2.327, 0.333], [1.32, 9.256, 1.018], [3.089, 10.91, 0.062], [5.625, 10.453, 9.863], [4.335, 5.418, 5.002], [3.35, 1.941, 5.574], [9.189, 2.915, 7.618], [0.699, 3.728, 1.845], [0.225, 9.92, 9.227], [3.903, 1.415, 8.363], [9.522, 5.737, 3.247], [5.882, 6.42, 7.639]], "La": [[5.964, 5.948, 1.844], [1.204, 3.8, 9.138], [8.064, 9.139, 0.737], [10.062, 8.897, 3.711], [7.196, 4.134, 4.862], [9.242, 6.445, 6.364], [6.68, 0.816, 6.489], [9.241, 1.737, 3.924], [1.146, 4.337, 5.155], [6.62, 2.811, 10.111], [1.573, 7.969, 6.226], [10.405, 1.039, 0.607], [2.525, 6.993, 2.784], [1.943, 0.266, 3.309]], "Mg": [[8.651, 4.207, 1.133], [2.755, 8.703, 9.338], [7.086, 8.83, 8.107]], "N": [[1.604, 10.108, 10.396], [2.975, 9.449, 1.88], [3.301, 3.706, 6.184], [5.692, 5.201, 6.319], [3.99, 1.444, 3.932], [5.544, 9.901, 5.061], [8.233, 10.414, 7.535], [5.444, 2.678, 1.25], [4.337, 0.975, 10.067], [10.084, 6.3, 10.041], [6.697, 1.733, 3.688], [9.711, 10.278, 10.159]], "O": [[8.721, 1.924, 8.982], [0.184, 10.825, 7.599], [2.159, 1.798, 8.35], [1.591, 1.522, 5.494], [7.925, 4.975, 2.782], [1.811, 4.607, 2.847], [8.766, 4.536, 8.084], [6.752, 8.99, 9.979], [0.44, 5.884, 7.359], [8.293, 2.355, 1.083], [10.73, 6.681, 4.193], [5.661, 10.785, 1.988], [5.655, 7.999, 6.837], [0.846, 7.561, 1.141], [7.063, 0.464, 10.385], [9.58, 4.511, 4.693], [0.448, 3.213, 0.164], [10.373, 5.012, 1.759], [5.588, 10.366, 8.086], [0.17, 10.226, 1.964], [2.61, 1.332, 1.098], [10.908, 2.759, 7.291], [0.791, 8.361, 8.604], [2.682, 6.158, 5.054], [9.198, 7.25, 1.951], [8.463, 0.062, 2.143], [7.503, 6.8, 8.306], [5.016, 4.334, 3.692], [3.956, 6.209, 0.76], [3.994, 0.683, 6.712], [0.171, 2.285, 2.747], [5.265, 2.632, 8.038], [4.756, 5.481, 8.751], [8.297, 2.458, 6.177], [4.991, 6.927, 4.1], [9.794, 10.911, 5.045], [2.13, 6.178, 9.535], [6.033, 8.166, 1.698], [3.196, 9.011, 7.461], [4.303, 9.472, 10.638], [1.383, 9.031, 4.247], [3.33, 3.749, 10.356], [10.184, 8.529, 6.235], [7.735, 7.441, 4.86], [7.536, 5.009, 10.736]]}}, "structure_relaxed_by_dft": {"cubic_cell_side_angstrom": 10.989, "positions_angstrom": {"Al": [[5.404, 0.166, 3.707], [4.746, 9.257, 1.383], [7.0, 1.204, 1.736], [5.083, 2.642, 3.05], [4.602, 9.74, 6.722], [3.61, 5.492, 10.214], [4.63, 4.13, 7.364], [8.422, 0.142, 9.218], [10.424, 6.606, 0.826], [0.5, 6.7, 8.982], [9.771, 10.194, 6.644], [8.45, 5.713, 9.412], [0.976, 1.348, 7.117], [6.042, 8.015, 4.973], [3.874, 2.327, 0.335], [1.32, 9.265, 1.013], [3.095, 10.894, 0.13], [5.615, 10.472, 9.871], [4.287, 5.323, 5.023], [3.373, 1.943, 5.553], [9.165, 2.918, 7.61], [0.709, 3.742, 1.84], [0.225, 9.923, 9.233], [3.92, 1.381, 8.363], [9.51, 5.754, 3.264], [5.868, 6.427, 7.647]], "La": [[5.95, 5.888, 1.862], [1.191, 3.796, 9.154], [8.035, 9.142, 0.779], [10.093, 8.894, 3.723], [7.18, 4.158, 4.869], [9.235, 6.458, 6.38], [6.695, 0.807, 6.445], [9.191, 1.739, 3.883], [1.108, 4.338, 5.099], [6.625, 2.836, 10.096], [1.572, 7.948, 6.224], [10.383, 1.03, 0.618], [2.561, 6.991, 2.796], [1.936, 0.29, 3.319]], "Mg": [[8.691, 4.211, 1.119], [2.771, 8.782, 9.318], [7.069, 8.833, 8.104]], "N": [[1.601, 10.143, 10.4], [2.992, 9.523, 1.826], [3.384, 3.73, 6.08], [5.696, 5.21, 6.325], [4.001, 1.41, 3.915], [5.536, 9.862, 5.034], [8.222, 10.404, 7.529], [5.466, 2.656, 1.24], [4.325, 0.958, 10.085], [10.067, 6.302, 10.058], [6.686, 1.7, 3.666], [9.7, 10.279, 10.165]], "O": [[8.645, 1.904, 8.942], [0.193, 10.828, 7.603], [2.19, 1.816, 8.312], [1.605, 1.556, 5.492], [7.942, 4.951, 2.776], [1.849, 4.625, 2.813], [8.728, 4.53, 8.104], [6.78, 9.037, 9.976], [0.431, 5.887, 7.362], [8.313, 2.362, 1.084], [10.746, 6.67, 4.217], [5.695, 10.743, 1.947], [5.652, 8.002, 6.838], [0.856, 7.571, 1.162], [7.053, 0.485, 10.447], [9.569, 4.536, 4.719], [0.408, 3.226, 0.171], [10.392, 5.033, 1.792], [5.578, 10.387, 8.089], [0.171, 10.22, 1.975], [2.602, 1.364, 1.119], [10.889, 2.75, 7.305], [0.802, 8.357, 8.627], [2.651, 6.138, 5.048], [9.202, 7.255, 1.975], [8.471, 0.061, 2.135], [7.487, 6.808, 8.322], [5.02, 4.305, 3.672], [3.946, 6.217, 0.761], [4.009, 0.682, 6.689], [0.175, 2.337, 2.788], [5.26, 2.619, 8.037], [4.742, 5.488, 8.758], [8.282, 2.475, 6.155], [4.952, 6.868, 4.1], [9.791, 10.93, 5.044], [2.091, 6.105, 9.554], [6.014, 8.119, 1.713], [3.193, 9.023, 7.439], [4.312, 9.44, 10.6], [1.423, 9.021, 4.23], [3.351, 3.741, 10.35], [10.191, 8.544, 6.22], [7.71, 7.361, 4.84], [7.519, 5.017, 10.752]]}}, "run_times": ["melt and quench on the learned potential PET-MAD-S 1.6 (with VASP's single points, to correct its pressure), 6 runs (100 atoms): 3,209 to 8,544 s each on 4 vCPUs (AMD EPYC, Intel Xeon).", "r²SCAN+rVV10 relaxation in VASP, 6 runs (100 atoms): 346 to 4,609 s each on 16 vCPUs (AMD EPYC).", "r²SCAN response to a field in VASP, 4 runs (100 atoms): 1,410 to 2,118 s each on 16 vCPUs (AMD EPYC).", "r²SCAN response to a field in VASP (again, by damped steps, as the Born charges had missed their sum rule) (100 atoms): 3,282 s on 16 vCPUs (AMD EPYC).", "r²SCAN+rVV10 force constants in VASP, 4 runs (100 atoms): 990 to 1,377 s each on 16 vCPUs (AMD EPYC).", "r²SCAN+rVV10 elastic constants in VASP, 6 runs (100 atoms): 924 to 2,236 s each on 16 vCPUs (AMD EPYC, Intel Xeon).", "HSE06 levels in VASP, 4 runs (100 atoms): 216 to 348 s each on 16 vCPUs (AMD EPYC).", "r²SCAN optical spectrum in VASP, 4 runs (100 atoms): 535 to 1,297 s each on 16 vCPUs (AMD EPYC, Intel Xeon)."]}